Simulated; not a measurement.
{"formula": "SrCu4P2", "space_group": "R-3m", "property": "relaxed structure and formation energy", "method": {"name": "r²SCAN", "program": "dft", "known_error": "On compounds other than oxides and halides in our tests, it missed measured formation enthalpies by 0.06 eV per atom and volumes by 1.6% on average. Its competing phases and elements may have used one too. Put on one zero, their energies agreed within 0.13 meV per atom in nine of ten, but about one magnetic run in fifty ended in another state."}, "notes": ["A learned potential took the relaxation's first steps, and DFT finished it. No distortion of lower symmetry was looked for, except any that an order of spins or orbitals brings, so the crystal may be unstable against one.", "The hull is built from a list of measured and predicted phases of these elements, in the same method. Most of those were relaxed by a learned potential and then loosely by DFT, which in a few left the potential's cell as it was.", "In our tests the cohesive energies of 22 transition metals missed by 0.4 eV per atom on average, and a compound carries its elements' errors in proportion.", "The states at the Fermi level are averaged over about 0.1 eV.", "A label such as Cu1 counts that element's sites, in the structure's order.", "The formation energy is relative to fcc Sr (ferromagnetic in r²SCAN, unlike the real metal; the moments lower that metal by about 8 meV per Sr atom), fcc Cu and black P (measured enthalpies usually start from red P or else from white P, which lies higher)."], "structure": {"cell": {"a": 4.034, "c": 23.288}, "sites": [["Sr", "3a", 0, 0, 0], ["Cu", "6c", 0, 0, 0.1448], ["Cu", "6c", 0, 0, 0.4352], ["P", "6c", 0, 0, 0.245]], "relaxed_in": "r²SCAN", "before_relaxation": {"source": "a calculated one, made by putting other elements into a structure from the Materials Project or the Crystallography Open Database and relaxing it with the learned potential PET-OMat", "space_group": "R-3m", "cell": {"a": 4.059, "c": 23.295}, "sites": [["Sr", "3a", 0, 0, 0], ["Cu", "6c", 0, 0, 0.1444], ["Cu", "6c", 0, 0, 0.4352], ["P", "6c", 0, 0, 0.2453]]}}, "values": {"formation_energy_eV_per_atom": -0.465, "energy_above_hull_meV_per_atom": 12, "cohesive_energy_eV_per_atom": 3.91, "band_gap_eV": 0.0, "states_at_fermi_level_per_eV_per_atom": 0.23, "unenhanced_sommerfeld_coefficient_mJ_per_K2_per_mol_of_atoms": 0.54, "density_g_per_cm3": 6.13, "volume_Å3_per_atom": 15.63, "magnetic_order": "none", "dimensions_of_bonding": 3, "is_polar": false, "nearest_neighbours_Å": {"Cu–P": 2.33, "Sr–P": 3.11}, "neighbours": {"Sr": "6 P at 3.11 Å [SrP₆ octahedron, angles 81 to 99°]", "Cu1": "4 P (1 at 2.33 and 3 at 2.67 Å) and 6 Cu (3 at 2.53 and 3 at 2.54 Å) [CuP₄ tetrahedron, uneven bonds, angles 98 to 119°]", "Cu2": "3 P at 2.35 Å and 7 Cu (3 at 2.53, 1 at 3.02 and 3 at 3.08 Å)", "P": "7 Cu (1 at 2.33, 3 at 2.35 and 3 at 2.67 Å) and 3 Sr at 3.11 Å"}, "shortest_distances_of_other_pairs_Å": {"Sr–Cu": 3.33}, "lowest_mixture_of_other_formulas": [{"formula": "SrCu10P4", "space_group": "C2/m", "share_of_atoms": 0.714, "formation_energy_eV_per_atom": -0.285, "structure_is_by_analogy": true}, {"formula": "SrCuP", "space_group": "P6_3/mmc", "share_of_atoms": 0.286, "formation_energy_eV_per_atom": -0.958, "structure_is_from": "the Materials Project"}], "energy_above_that_mixture_meV_per_atom": 12}, "notes_on_the_results": {"notes": ["Through its 6 P, Sr shares faces with 2 Cu, edges with 6 Sr and 6 Cu, and corners with 24 Cu. Through its 4 P, Cu1 shares a face with 1 Sr, edges with 6 Cu, and corners with 9 Sr and 12 Cu (Cu–P–Cu 82 to 143°). Through its 3 P, Cu2 shares edges with 3 Sr and 3 Cu, and corners with 3 Sr and 12 Cu (Cu–P–Cu 82 to 143°).", "Learned potentials relaxed some other structures of this formula and put them higher, and DFT didn't calculate them, so one may still be lower. The nearest is in space group P4_2/mnm, and is estimated to lie about 25 meV per atom higher.", "The relaxed crystal is itself among the listed phases, one from OQMD.", "No lower state came from starting with parallel spins.", "Its electrons could fill whole bands, but these overlap the next by at least 0.84 eV."]}, "run_times": {"relaxation_and_ground_state": ["The learned potential PET-MAD, first guess at the structure, which DFT may not use (7 atoms): 13 s on 4 vCPUs (Intel Xeon).", "r²SCAN single point, 5 runs (7 atoms): from 7 s (100 k-points, spin-polarised) to 13 s (338 k-points, spin-polarised, light settings) on 4 vCPUs (AMD EPYC), summing to 46 s.", "r²SCAN relaxation (7 atoms, 392 k-points, 4 steps): 13 s on 4 vCPUs (AMD EPYC).", "r²SCAN single point with band energies (7 atoms, 400 k-points, bands at 213 k-points): 19 s on 4 vCPUs (AMD EPYC).", "Together these used 6.1 vCPU-minutes."]}}